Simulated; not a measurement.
{"formula": "Sr4MgPd", "space_group": "C2/c", "property": "relaxed structure and formation energy", "method": {"name": "r²SCAN", "program": "dft", "known_error": "On alloys and other crystals with few anions or none in our tests, it missed measured formation enthalpies by 0.05 eV per atom and volumes by 1.5% on average. Its competing phases and elements may have used any of our builds. Put on one zero, their energies agreed within 0.13 meV per atom in nine of ten, but about one magnetic run in fifty ended in another state."}, "notes": ["A learned potential took the relaxation's first steps, and DFT finished it. No distortion of lower symmetry was looked for, except any that an order of spins or orbitals brings, so the crystal may be unstable against one.", "The hull is built from a list of measured and predicted phases of these elements, in the same method. Most of those were relaxed by a learned potential and then loosely by DFT, which in a few left the potential's cell as it was.", "In our tests the cohesive energies of 22 transition metals missed by 0.4 eV per atom on average, and a compound carries its elements' errors in proportion.", "The states at the Fermi level are averaged over about 0.1 eV.", "A label such as Sr1 counts that element's sites, in the structure's order.", "The formation energy is relative to fcc Sr (ferromagnetic in r²SCAN, unlike the real metal; the moments lower that metal by about 8 meV per Sr atom), hcp Mg and fcc Pd (ferromagnetic in r²SCAN, unlike the real metal; the moments lower that metal by about 10 meV per Pd atom).", "Our list of phases has no other structure of this formula, so none was compared."], "values": {"formation_energy_eV_per_atom": -0.203, "energy_above_hull_meV_per_atom": 73, "cohesive_energy_eV_per_atom": 2.37, "band_gap_eV": 0.0, "states_at_fermi_level_per_eV_per_atom": 0.8, "unenhanced_sommerfeld_coefficient_mJ_per_K2_per_mol_of_atoms": 1.87, "density_g_per_cm3": 3.37, "volume_Å3_per_atom": 39.57, "magnetic_order": "none", "dimensions_of_bonding": 3, "is_polar": false, "nearest_neighbours_Å": {"Sr–Pd": 3.08, "Sr–Mg": 3.62}, "neighbours": {"Sr1": "2 Pd at 3.08 and 3.11 Å (69° apart), 2 Mg at 3.62 and 3.75 Å and 8 Sr at 3.84 to 4.31 Å", "Sr2": "2 Pd at 3.37 and 3.45 Å, 2 Mg at 3.64 and 3.88 Å and 8 Sr at 3.84 to 4.31 Å", "Mg": "8 Sr at 3.62 to 3.88 Å", "Pd": "8 Sr at 3.08 to 3.45 Å and 2 Pd at 3.52 Å"}, "lowest_mixture_of_other_formulas": [{"formula": "Sr6Pd", "space_group": "Pnma", "share_of_atoms": 0.681, "formation_energy_eV_per_atom": -0.217, "structure_is_from": "Alexandria"}, {"formula": "SrMg2Pd", "space_group": "Cmcm", "share_of_atoms": 0.278, "formation_energy_eV_per_atom": -0.445, "structure_is_from": "the Materials Project"}, {"formula": "SrMg2", "space_group": "P6_3/mmc", "share_of_atoms": 0.042, "formation_energy_eV_per_atom": -0.111, "structure_is_from": "the Materials Project"}], "energy_above_that_mixture_meV_per_atom": 73}, "structure": {"cell": {"a": 9.89, "b": 14.352, "c": 7.041, "beta": 108.15}, "sites": [["Sr", "8f", 0.105, 0.1637, 0.0465], ["Sr", "8f", 0.2159, 0.4178, 0.3847], ["Mg", "4e", 0, 0.6274, 0.25], ["Pd", "4e", 0, 0.001, 0.25]], "relaxed_in": "r²SCAN", "before_relaxation": {"source": "a calculated one from the Alexandria database", "space_group": "C2/c", "cell": {"a": 9.937, "b": 14.531, "c": 6.981, "beta": 109.72}, "sites": [["Sr", "8f", 0.1064, 0.1663, 0.0523], ["Sr", "8f", 0.2183, 0.4206, 0.3713], ["Mg", "4e", 0, 0.6259, 0.25], ["Pd", "4e", 0, 0.0007, 0.25]]}}, "notes_on_the_results": {"notes": ["No lower state came from starting with parallel or opposed spins."]}, "run_times": {"relaxation_and_ground_state": ["The learned potential PET-MAD, first guess at the structure, which DFT may not use (12 atoms): 13 s on 4 vCPUs (AMD EPYC).", "r²SCAN single point, 3 runs (12 atoms): from 16 s (80 k-points, light settings) to 65 s (24 k-points, spin-polarised) on 4 vCPUs (AMD EPYC), summing to 98 s.", "r²SCAN single point, 6 runs (spin-polarised, light settings): from 14 s (12 atoms, 80 k-points) to 55 s (24 atoms, 40 k-points) on 16 vCPUs (AMD EPYC), summing to 3.0 min.", "r²SCAN relaxation, 2 runs (12 atoms): 17 s (96 k-points, 6 steps) and 24 s (200 k-points, 4 steps) on 16 vCPUs (AMD EPYC).", "r²SCAN single point with band energies (12 atoms, 96 k-points, bands at 159 k-points): 22 s on 16 vCPUs (AMD EPYC).", "Together these used 72 vCPU-minutes."]}}